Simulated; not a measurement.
{"formula": "LiScMgPt", "space_group": "F-43m", "property": "relaxed structure and formation energy", "method": {"name": "r²SCAN", "program": "dft", "known_error": "On alloys and other crystals with few anions or none in our tests, it missed measured formation enthalpies by 0.05 eV per atom and volumes by 1.5% on average. Its competing phases and elements may have used any of our builds. Put on one zero, their energies agreed within 0.13 meV per atom in nine of ten, but about one magnetic run in fifty ended in another state."}, "notes": ["A learned potential took the relaxation's first steps, and DFT finished it. No distortion of lower symmetry was looked for, except any that an order of spins or orbitals brings, so the crystal may be unstable against one.", "The values with spin–orbit coupling rest on a further run, with no atom moved. All the others leave it out.", "The hull is built from a list of measured and predicted phases of these elements, in the same method. Most of those were relaxed by a learned potential and then loosely by DFT, which in a few left the potential's cell as it was.", "In our tests the cohesive energies of 22 transition metals missed by 0.4 eV per atom on average, and a compound carries its elements' errors in proportion.", "The states at the Fermi level are averaged over about 0.1 eV.", "Our list of phases has no other structure of this formula, so none was compared."], "values": {"formation_energy_eV_per_atom": -0.717, "energy_above_hull_meV_per_atom": 21, "cohesive_energy_eV_per_atom": 3.97, "band_gap_eV": 0.0, "states_at_fermi_level_per_eV_per_atom": 0.95, "unenhanced_sommerfeld_coefficient_mJ_per_K2_per_mol_of_atoms": 2.25, "density_g_per_cm3": 6.6, "volume_Å3_per_atom": 17.07, "magnetic_order": "none", "formation_energy_with_spin_orbit_eV_per_atom": -0.714, "band_gap_with_spin_orbit_eV": 0.0, "states_at_fermi_level_with_spin_orbit_per_eV_per_atom": 0.92, "dimensions_of_bonding": 3, "is_polar": false, "nearest_neighbours_Å": {"Li–Sc": 2.81, "Mg–Pt": 2.81, "Sc–Pt": 2.81}, "neighbours": {"Li": "4 Sc at 2.81 Å, 4 Mg at 2.81 Å and 6 Pt at 3.24 Å", "Sc": "4 Pt at 2.81 Å, 4 Li at 2.81 Å and 6 Mg at 3.24 Å", "Mg": "4 Pt at 2.81 Å, 4 Li at 2.81 Å and 6 Sc at 3.24 Å", "Pt": "4 Sc at 2.81 Å, 4 Mg at 2.81 Å and 6 Li at 3.24 Å"}, "lowest_mixture_of_other_formulas": [{"formula": "LiSc2MgPt2", "space_group": "P-3m1", "share_of_atoms": 0.75, "formation_energy_eV_per_atom": -0.966, "structure_is_by_analogy": true}, {"formula": "LiMg", "space_group": "Pm-3m", "share_of_atoms": 0.25, "formation_energy_eV_per_atom": -0.053, "structure_is_from": "the Materials Project"}], "energy_above_that_mixture_meV_per_atom": 21}, "structure": {"cell": {"a": 6.489}, "sites": [["Li", "4a", 0, 0, 0], ["Sc", "4c", 0.25, 0.25, 0.25], ["Mg", "4d", 0.75, 0.75, 0.75], ["Pt", "4b", 0.5, 0.5, 0.5]], "relaxed_in": "r²SCAN", "before_relaxation": {"source": "a calculated one from the Alexandria database", "space_group": "F-43m", "cell": {"a": 6.517}, "sites": [["Li", "4a", 0, 0, 0], ["Sc", "4c", 0.25, 0.25, 0.25], ["Mg", "4d", 0.75, 0.75, 0.75], ["Pt", "4b", 0.5, 0.5, 0.5]]}}, "notes_on_the_results": {"notes": ["The formation energy is relative to bcc Li, hcp Sc (ferromagnetic in r²SCAN, unlike the real metal; the moments lower that metal by about 40 meV per Sc atom), hcp Mg and fcc Pt.", "The relaxed crystal is itself among the listed phases, one from Alexandria.", "No lower state came from starting with parallel or opposed spins. The first, coarse run had moments, which died in the relaxation."]}, "run_times": {"relaxation_and_ground_state": ["The learned potential PET-MAD, first guess at the structure, which DFT may not use (4 atoms): 13 s on 4 vCPUs (AMD EPYC).", "r²SCAN single point, 11 runs: from 7 s (4 atoms, 5×5×5 k-mesh, spin-polarised) to 31 s (8 atoms, 256 k-points, spin-polarised, light settings) on 4 vCPUs (Intel Xeon), summing to 3.0 min.", "r²SCAN relaxation, 3 runs (4 atoms, 4 steps): from 16 s (8×8×8 k-mesh, spin-polarised) to 23 s (15×15×15 k-mesh) on 4 vCPUs (Intel Xeon), summing to 56 s.", "r²SCAN single point with band energies (4 atoms, 9×9×9 k-mesh, bands at 108 k-points): 11 s on 4 vCPUs (Intel Xeon).", "r²SCAN single point with density of states (4 atoms, 2,000 k-points): 14 s on 4 vCPUs (Intel Xeon).", "r²SCAN+SOC single point with density of states (4 atoms, 2,000 k-points): 11 s on 16 vCPUs (Intel Xeon).", "Together these used 21 vCPU-minutes."]}}